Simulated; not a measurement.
{"formula": "PuClF2", "space_group": "Cmcm", "property": "relaxed structure and formation energy", "method": {"name": "r²SCAN+U (U = 1 eV on Pu)", "program": "dft", "known_error": "On 18 oxides and halides of Np and Pu in our tests, each left out of the fit of its elements' energies, it missed measured formation enthalpies by 0.04 eV per atom on average, but, partly against estimated enthalpies, it put some halides 0.05 to 0.27 too low."}, "notes": ["A learned potential took the relaxation's first steps, and DFT finished it. No distortion of lower symmetry was looked for, except any that an order of spins or orbitals brings, so the crystal may be unstable against one.", "The values with spin–orbit coupling rest on a further run, with no atom moved and the spins started along c. All the others leave it out.", "The hull is built from a list of measured and predicted phases of these elements, in the same method. Most of those were relaxed by a learned potential and then loosely by DFT, which in a few left the potential's cell as it was.", "The energies of the metals with a U, and of O₂, F₂ and Cl₂, each have a shift that is fitted to measured formation enthalpies.", "The density takes Pu's mass number as 244.", "The formation energy is relative to Pu's fitted energy, Cl₂'s fitted energy and F₂'s fitted energy.", "Our list of phases has no other structure of this formula, so none was compared.", "The moments on plutonium are the spins alone, without the orbital moment, which opposes the spin and is usually as large or larger. The real moments on plutonium, and their order, may be quite different, or they may vanish. With five 5f electrons plutonium's real moment is about 1 μB at most, and with six it is zero, so a larger spin here doesn't mean a larger real moment.", "Plutonium has no stable isotope, so this crystal is radioactive.", "The formation energy isn't corrected for spin–orbit coupling.", "In our tests on NpO₂ and PuO₂, the gap in r²SCAN+U was 0.9 to 1.4 eV too narrow (against the measured gaps in McCleskey et al., J. Appl. Phys. 113, 013515, 2013).", "r²SCAN+U can choose the wrong magnetic order, or give one to a crystal that really has none."], "caution": "Some of these results are doubtful; see the notes after them.", "values": {"formation_energy_eV_per_atom": -3.631, "energy_above_hull_meV_per_atom": 9, "band_gap_eV": 1.3, "gap_is_direct": true, "least_direct_gap_eV": 1.3, "density_g_per_cm3": 7.48, "volume_Å3_per_atom": 17.62, "magnetic_order": "ferromagnetic", "kind_of_order_is_decided_in_this_method": false, "net_moment_μB_per_formula_unit": 5.0, "band_gap_with_spin_orbit_eV": 1.23, "dimensions_of_bonding": 3, "is_polar": false, "nearest_neighbours_Å": {"Pu–F": 2.4, "Pu–Cl": 2.84}, "neighbours": {"Pu": "6 F (2 at 2.40 and 4 at 2.43 Å) and 3 Cl (1 at 2.84 and 2 at 2.97 Å)", "Cl": "3 Pu (1 at 2.84 and 2 at 2.97 Å)", "F": "3 Pu (1 at 2.40 and 2 at 2.43 Å)"}, "shortest_distances_of_other_pairs_Å": {"Pu–Pu": 3.97}, "lowest_mixture_of_other_formulas": [{"formula": "PuF3", "space_group": "P6_3cm", "share_of_atoms": 0.667, "formation_energy_eV_per_atom": -4.229, "structure_is_by_analogy": true}, {"formula": "PuCl3", "space_group": "P6_3/m", "share_of_atoms": 0.333, "formation_energy_eV_per_atom": -2.461, "structure_is_from": "the Materials Project"}], "energy_above_that_mixture_meV_per_atom": 9}, "structure": {"cell": {"a": 3.966, "b": 10.113, "c": 7.03}, "sites": [["Pu", "4c", 0, 0.2264, 0.25], ["Cl", "4c", 0, 0.9456, 0.25], ["F", "8f", 0, 0.3217, 0.5623]], "relaxed_in": "r²SCAN+U (U = 1 eV on Pu)", "before_relaxation": {"source": "a calculated one, made by putting other elements into a structure from the Materials Project or the Crystallography Open Database and relaxing it with the learned potential PET-OMat", "space_group": "Cmcm", "cell": {"a": 3.951, "b": 10.117, "c": 7.173}, "sites": [["Pu", "4c", 0, 0.2286, 0.25], ["Cl", "4c", 0, 0.9493, 0.25], ["F", "8f", 0, 0.3197, 0.5668]]}}, "notes_on_the_results": {"notes": ["Through its 3 Cl and 6 F, Pu shares faces with 2 Pu, edges with 4 Pu, and corners with 4 Pu.", "The magnetic order is undecided, since the lowest states are too close to rank with confidence.", "The gap depends on the order: in r²SCAN+U and on the same k-points, another state, with opposed spins and no net moment, has a gap that is 0.05 eV wider.", "Occupations of the f shells' natural orbitals, out of 1 for each spin, with U = 1 eV on Pu: Pu, majority 0.99 × 5, 0.05, 0.03 and minority 0.04, 0.03, 0.02 × 3, 0.01 × 2. These 5f orbitals are found without spin–orbit coupling, which would mix them, so the real states are combinations of them.", "The electrons with a U may settle in several states, and this is the lowest that a search found in this cell.", "The band gap is direct, at the zone-boundary point k = (0, 1, 0). Both edges of the gap belong to the majority spin. Here k is in the reciprocal axes of the conventional cell."]}, "run_times": {"relaxation_and_ground_state": ["r²SCAN+U single point, 17 runs (spin-polarised): from 21 s (8 atoms, 45 k-points, light settings) to 2.1 min (8 atoms, 320 k-points) on 4 vCPUs (Intel Xeon), summing to 16 min.", "r²SCAN+U single point, 5 runs (spin-polarised): from 8 s (16 atoms, 54 k-points, light settings) to 51 s (32 atoms, 80 k-points) on 16 vCPUs, summing to 2.3 min.", "r²SCAN+U search for the lowest filling of the orbitals, 2 runs (8 atoms, 24 k-points, spin-polarised, light settings): 24 s each on 4 vCPUs (Intel Xeon).", "r²SCAN+U relaxation (8 atoms, 72 k-points, spin-polarised, 6 steps): 2.3 min on 4 vCPUs (Intel Xeon).", "r²SCAN+U single point with band energies (8 atoms, 320 k-points, bands at 84 k-points, spin-polarised): 13 s on 16 vCPUs (AMD EPYC).", "r²SCAN+U single point with band energies, 2 runs (8 atoms, spin-polarised): 49 s (48 k-points, bands at 14 k-points) and 2.3 min (320 k-points, bands at 4 k-points) on 4 vCPUs (Intel Xeon).", "r²SCAN+U+SOC single point with band energies (8 atoms, 48 k-points, bands at 14 k-points): 4.3 min on 4 vCPUs (Intel Xeon).", "Together these used 2.4 vCPU-hours."]}}